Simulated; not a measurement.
{"formula": "TlGa3I4", "space_group": "Cmmm", "property": "effective masses", "method": {"name": "r²SCAN+rVV10 without spin–orbit coupling or phonons, as the bare bands' conductivity masses, averaged over each edge's carriers at 300 K", "program": "The DFT code and BoltzTraP2 26.3.1", "known_error": "Without spin–orbit coupling, masses in compounds of Tl, Pb, Bi, Po or At can be far off, and in our tests on two lead chalcogenides were about four times the measured ones or more."}, "notes": ["A carrier's mass is the harmonic mean over directions.", "The distance to the next band is the least at one k-point, among the states within 0.1 eV of the edge.", "Spin–orbit coupling on its heavy atoms can change the masses markedly.", "Coordinates of k are in the reciprocal axes of the conventional cell.", "The remaining notes are on the crystal's structure and ground state.", "Without spin–orbit coupling, the gap in r²SCAN+rVV10 of a halide of Tl or Pb is typically about 10% too narrow.", "With spin–orbit coupling a gap in r²SCAN+rVV10 is usually too narrow, so it needn't be nearer the real one than the gap without."], "structure": {"cell": {"a": 9.4, "b": 13.246, "c": 4.665}, "sites": [["Tl", "2a", 0, 0, 0], ["Ga", "2b", 0.5, 0, 0], ["Ga", "4f", 0.25, 0.25, 0.5], ["I", "4h", 0.264, 0, 0.5], ["I", "4i", 0, 0.2568, 0]], "relaxed_in": "r²SCAN+rVV10", "starting_structure": "a calculated one from the Alexandria database"}, "values": {"electron_mass_mₑ": 0.31, "electron_masses_by_direction_mₑ": {"along a": 0.27, "along c": 0.31, "along b": 0.36}, "electron_density_of_states_mass_mₑ": 0.43, "effective_density_of_conduction_states_at_300_K_per_cm3": 7.2e+18, "conduction_bottom_at": "zone-boundary point k = (0, 1, 0.5)", "distance_to_the_next_conduction_band_eV": 0.02, "hole_mass_mₑ": 0.29, "hole_masses_by_direction_mₑ": {"along a": 0.25, "along b": 0.3, "along c": 0.33}, "hole_density_of_states_mass_mₑ": 0.34, "effective_density_of_valence_states_at_300_K_per_cm3": 5.1e+18, "valence_top_at": "zone-boundary point k = (0, 1, 0.5)", "distance_to_the_next_valence_band_eV": 0.12}, "ground_state": {"method": "r²SCAN+rVV10", "program": "dft", "energy_above_hull_meV_per_atom": 126, "magnetic_order": "none"}, "run_times": {"this_property": ["r²SCAN+rVV10 single point with band energies (8 atoms, 32 k-points, bands at 45 k-points): 9 s on 4 vCPUs (AMD EPYC).", "r²SCAN+rVV10 single point with band energies, 5 runs (8 atoms, 32 k-points): from 10 s (bands at 73 k-points) to 20 s (bands at 194 k-points) on 16 vCPUs (Intel Xeon), summing to 79 s.", "BoltzTraP2, band interpolation and Boltzmann transport (8 atoms, 4 bands, 455 irreducible k-points): 15 s on 4 vCPUs (AMD EPYC).", "Together these used 23 vCPU-minutes."]}}